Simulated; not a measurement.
{"formula": "Ac2TeS2", "space_group": "P-3m1", "property": "relaxed structure and formation energy", "method": {"name": "r²SCAN+rVV10", "program": "dft", "known_error": "On compounds with a large volume per atom in our tests, it missed measured formation enthalpies by 0.06 eV per atom and volumes by 1.7% on average."}, "notes": ["A learned potential took the relaxation's first steps, and DFT finished it. No distortion of lower symmetry was looked for, except any that an order of spins or orbitals brings, so the crystal may be unstable against one.", "The values with spin–orbit coupling rest on a further run, with no atom moved. All the others leave it out.", "The hull is built from a list of measured and predicted phases of these elements, in the same method. Most of those were relaxed by a learned potential and then loosely by DFT, which in a few left the potential's cell as it was.", "The formation energy is relative to fcc Ac, trigonal Te and orthorhombic S₈.", "Actinium has no stable isotope, so this crystal is radioactive.", "The gap in r²SCAN+rVV10 is typically 20 to 30% too narrow, by our tests."], "values": {"formation_energy_eV_per_atom": -2.38, "energy_above_hull_meV_per_atom": 0, "cohesive_energy_eV_per_atom": 5.65, "band_gap_eV": 2.59, "gap_is_direct": false, "least_direct_gap_eV": 2.88, "density_g_per_cm3": 6.48, "volume_Å3_per_atom": 33.1, "magnetic_order": "none", "formation_energy_with_spin_orbit_eV_per_atom": -2.372, "band_gap_with_spin_orbit_eV": 2.5, "least_direct_gap_with_spin_orbit_eV": 2.74, "dimensions_of_bonding": 3, "is_polar": false, "nearest_neighbours_Å": {"Ac–S": 2.93, "Ac–Te": 3.53}, "neighbours": {"Ac": "4 S (3 at 2.93 and 1 at 2.98 Å) and 3 Te at 3.53 Å", "Te": "6 Ac at 3.53 Å", "S": "4 Ac (3 at 2.93 and 1 at 2.98 Å)"}, "lowest_mixture_of_other_formulas": [{"formula": "Ac2S3", "space_group": "Pnma", "share_of_atoms": 0.667, "formation_energy_eV_per_atom": -2.557, "structure_is_by_analogy": true}, {"formula": "Ac2Te3", "space_group": "Pnma", "share_of_atoms": 0.333, "formation_energy_eV_per_atom": -1.921, "structure_is_by_analogy": true}], "energy_above_that_mixture_meV_per_atom": -35}, "structure": {"cell": {"a": 4.884, "c": 8.012}, "sites": [["Ac", "2d", "1/3", "2/3", 0.2645], ["Te", "1a", 0, 0, 0], ["S", "2d", "1/3", "2/3", 0.6368]], "relaxed_in": "r²SCAN+rVV10", "before_relaxation": {"source": "a guess, made by putting other elements into another crystal's structure, and relaxing or resizing it with learned potentials", "space_group": "P-3m1", "cell": {"a": 4.889, "c": 8.115}, "sites": [["Ac", "2d", "1/3", "2/3", 0.2643], ["Te", "1a", 0, 0, 0], ["S", "2d", "1/3", "2/3", 0.6332]]}}, "notes_on_the_results": {"notes": ["Through its 3 Te and 4 S, Ac shares edges with 12 Ac, and corners with 3 Ac.", "Learned potentials relaxed some other structures of this formula and put them higher, and DFT didn't calculate them. The nearest is in space group Immm, and is estimated to lie about 110 meV per atom higher.", "The relaxed crystal is itself among the listed phases, one built by analogy with a form of Nd₂TeS₂.", "No moments survive from a start with parallel spins.", "The band gap is indirect, from Γ to K. The least direct gap lies at Γ."]}, "run_times": {"relaxation_and_ground_state": ["The learned potential PET-MAD, first guess at the structure, which DFT may not use (5 atoms): 13 s on 4 vCPUs (AMD EPYC).", "r²SCAN+rVV10 single point, 3 runs (5 atoms): from 9 s (48 k-points) to 25 s (288 k-points) on 4 vCPUs (Intel Xeon), summing to 57 s.", "r²SCAN+rVV10 relaxation (5 atoms, 75 k-points, 6 steps): 45 s on 4 vCPUs (Intel Xeon).", "r²SCAN+rVV10 single point with band energies, 2 runs (5 atoms, 75 k-points): 11 s (bands at 20 k-points) and 23 s (bands at 69 k-points) on 4 vCPUs (Intel Xeon).", "r²SCAN+rVV10+SOC single point with band energies (5 atoms, 48 k-points, bands at 8 k-points): 50 s on 4 vCPUs (Intel Xeon).", "Together these used 13 vCPU-minutes."]}}